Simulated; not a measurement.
{"formula": "FeSO4·H2O", "space_group": "C2/c", "property": "the elastic constants, and the bulk, shear and Young's moduli", "method": {"name": "small strains, starting from the crystal as relaxed in BLYP", "program": "our DFT code", "run_in": "BLYP", "as_run": ["Our DFT code strained the relaxed crystal, in BLYP."], "by_quantity": ["bulk modulus: BLYP, Hill's mean"], "in_general": "The cell is strained slightly along each independent direction, its atoms are relaxed, and the elastic constants are read from the stresses, in the ground state's own method and magnetic order. The moduli are Hill's means for a dense polycrystal at 0 K. They say how a perfect crystal gives at first, and nothing of when it yields or breaks. Our DFT code, VASP or ABINIT gives the forces and stresses, and our own scripts fit the constants to them. Outside our DFT code they also relax the atoms, and they correct VASP's stress for its cutoff."}, "notes": ["Our DFT code strained the relaxed crystal, in BLYP."], "structure": {"cell": {"a": 7.076, "b": 7.899, "c": 7.873, "beta": 114.74}, "sites": [["Fe", "4c", 0.25, 0.25, 0], ["H", "8f", 0.0867, 0.0352, 0.7094], ["S", "4e", 0, 0.4183, 0.25], ["O", "4e", 0, 0.8914, 0.25], ["O", "8f", 0.0236, 0.3113, 0.1047], ["O", "8f", 0.191, 0.469, 0.8393]], "relaxed_in": "BLYP", "starting_structure": "a measured one from the Crystallography Open Database"}, "values": {"bulk_modulus_in_GPa": 41, "shear_modulus_in_GPa": 23, "Young's_modulus_in_GPa": 57}, "notes_on_the_results": {"notes": ["Elastic constants in GPa (atoms relaxed under strains of about 1%, x along a and y in the plane of a and b): C₁₁ = 95.8, C₁₂ = 47.9, C₁₃ = 22.7, C₂₂ = 62.9, C₂₃ = 20.4, C₃₃ = 58.2, C₄₄ = 20.7, C₅₅ = 27.2, C₆₆ = 30.2, C₁₅ = −15.5, C₂₅ = −5.5, C₃₅ = −4.6, C₄₆ = 1.2.", "A polycrystal, by Hill's mean: bulk modulus 41.3 GPa, shear modulus 22.6 GPa, Young's modulus 57.4 GPa, Poisson's ratio 0.27."]}, "run_times": {"this_calculation": ["Our DFT code, BLYP relaxation in a fixed cell for the elastic constants, 9 runs (36 atoms, 252 k-points, spin-polarised): from 1.9 min (6 steps) to 7.3 min (9 steps) on 16 vCPUs, summing to 35 min.", "Our DFT code, BLYP single point for the elastic constants (36 atoms, 252 k-points, spin-polarised): 33 s on 16 vCPUs (AMD EPYC).", "Together these used 9.4 vCPU-hours."]}}